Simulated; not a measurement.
{"formula": "Na2UHf2Te6", "space_group": "C2/m", "property": "Bader charges", "method": {"name": "r²SCAN+rVV10, with Bader's analysis of the density", "program": "our DFT code", "known_error": "In our tests on over 100 crystals, our DFT code's and VASP's mean charges of an element differed by 0.01 e in the median, and by about 0.3 e at most, in perchlorates, where our DFT code's match a calculation with all the electrons."}, "notes": ["A Bader charge is not an oxidation state: in a salt it's usually smaller, and in an alloy it also counts how the atoms share the space.", "Our own script averages the atoms' charges, and gives any maximum of the density on a bond between two like atoms of a non-metal or metalloid to those atoms.", "Electrons between the atoms, as in an electride, count as an atom's unless the density has a maximum there.", "The values leave out spin–orbit coupling.", "The remaining notes are on the crystal's structure and ground state.", "A partly filled 5f shell has several states in r²SCAN, and a calculation can end in one that is up to 0.1 eV per atom above the lowest, with another gap and another ranking of the magnetic orders. In our tests, r²SCAN's volumes for metals with moments on uranium ran from 4% too small to 7% too large.", "DFT can miss strong correlation in the 5f bands of uranium, so the real states at the Fermi level may be quite different.", "r²SCAN+rVV10 can give a metal moments that are too large, or that the real one lacks, and can choose the wrong order."], "caution": "The crystal's structure or ground state is in some doubt; see the notes after the results.", "values": {"mean_charges_e": {"Na": 0.85, "U": 1.65, "Hf": 1.78, "Te": -1.15}, "mean_basin_volumes_Å3": {"Na": 9.9, "U": 23.4, "Hf": 15.6, "Te": 44.2}}, "structure": {"cell": {"a": 7.199, "b": 12.556, "c": 7.883, "beta": 107}, "sites": [["Na", "4g", 0, 0.1566, 0], ["U", "2c", 0, 0, 0.5], ["Hf", "4h", 0, 0.3323, 0.5], ["Te", "4i", 0.2862, 0, 0.2684], ["Te", "8j", 0.2523, 0.1763, 0.7322]], "relaxed_in": "r²SCAN+rVV10", "starting_structure": "a calculated one from the Alexandria database"}, "ground_state": {"method": "r²SCAN+rVV10", "program": "our DFT code", "energy_above_hull_meV_per_atom": 34, "magnetic_order": "ferromagnetic", "kind_of_order_is_decided_in_this_method": false}, "notes_on_the_results": {"notes": ["The remaining notes are on the crystal's structure and ground state.", "The ground state's moments on uranium are the spins alone, without the orbital moments that spin–orbit coupling brings. The real moments on uranium, and their order, may be quite different, and in many such metals they vanish.", "The magnetic order is undecided, since the lowest states are too close to rank with confidence."]}, "run_times": {"this_property": ["Our DFT code, r²SCAN+rVV10 single point with Bader charges (11 atoms, 294 k-points, spin-polarised): 2.1 min on 16 vCPUs (Intel Xeon)."]}}